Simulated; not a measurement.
{"formula": "Cs2VF6", "space_group": "Cmcm", "property": "band gap and magnetic moments under pressure", "method": {"name": "r²SCAN+U (U = 1 eV on V), from cells of slightly less and more volume with the shape and atoms relaxed, at 0 K", "program": "dft", "known_error": "In our tests of r²SCAN on nine mostly stiff crystals without moments, the gap's dE/d ln V was on average 1.0 eV from the measured one and its dE/dP 7 meV per GPa, though a soft crystal's error per GPa can be many times that, and those tests say nothing of a magnet's slopes."}, "notes": ["The remaining notes are on the crystal's structure and ground state.", "In our tests on five chlorides and bromides, the gap in r²SCAN with a U was up to 1.5 eV too narrow. We have tested no fluoride, whose gap may be several eV too narrow.", "r²SCAN+U can choose the wrong magnetic order, or give one to a crystal that really has none.", "A U can give moments to a compound with one d electron that really has none, as it does the metal SrVO₃, and VO₂, whose ions really pair."], "caution": "Some of these results are doubtful; see the notes after them.", "values": {"gap_slope_with_pressure_meV_per_GPa": -6.4, "gap_slope_with_log_volume_eV": 0.17, "least_direct_gap_slope_with_log_volume_eV": 0.17, "log_moment_slope_with_log_volume": 0.02, "hydrostatic_bulk_modulus_GPa": 26.7}, "structure": {"cell": {"a": 6.189, "b": 14.61, "c": 7.274}, "sites": [["Cs", "4c", 0, 0.0462, 0.25], ["Cs", "4c", 0, 0.7283, 0.25], ["V", "4c", 0, 0.3854, 0.25], ["F", "4c", 0, 0.2596, 0.25], ["F", "4c", 0, 0.5074, 0.25], ["F", "16h", 0.2182, 0.3823, 0.0708]], "relaxed_in": "r²SCAN+U (U = 1 eV on V)", "starting_structure": "a calculated one from the Materials Project"}, "ground_state": {"method": "r²SCAN+U", "program": "dft", "energy_above_hull_meV_per_atom": 0, "band_gap_eV": 1.46, "magnetic_order": "ferromagnetic", "kind_of_order_is_decided_in_this_method": false}, "notes_on_the_results": {"notes": ["With 2% less and more volume (steps of 0.02 in ln V), and the shape and atoms relaxed, in the same magnetic order, the pressure changes by +0.57 and −0.50 GPa, which is a bulk modulus of 26.7 GPa. Each 1% of volume changes a by 0.20%, b by 0.41% and c by 0.39%.", "The r²SCAN+U gap changes by −3 meV when squeezed and by +4 meV when stretched, so dE/d ln V is 0.17 eV and dE/dP is −6.4 meV per GPa.", "The gap stays direct, so the least direct gap has nearly the same slope.", "The integral of the spin density's size, which is 0.13 μB per atom, changes by −0.03% when squeezed and by +0.03% when stretched, so d ln m/d ln V is 0.02. The net moment doesn't change.", "A slope of under 1 eV in the volume is within the method's error, so even its sign is unsure.", "The remaining notes are on the crystal's structure and ground state.", "The magnetic order is undecided, since the lowest states are too close to rank with confidence."]}, "run_times": {"this_property": ["r²SCAN+U relaxation in a fixed cell, 8 runs (18 atoms, 120 k-points, spin-polarised): from 15 s (1 step) to 36 s (5 steps) on 16 vCPUs (AMD EPYC), summing to 3.4 min.", "r²SCAN+U single point with band energies, 3 runs (18 atoms, 120 k-points, bands at 42 k-points, spin-polarised): 17 to 20 s each on 16 vCPUs, summing to 55 s.", "Together these used 69 vCPU-minutes."]}}